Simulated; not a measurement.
{"formula": "ScZr2NbO", "space_group": "P4/mmm", "property": "relaxed structure and formation energy", "method": {"name": "r²SCAN", "program": "dft", "known_error": "On compounds other than oxides and halides in our tests, it missed measured formation enthalpies by 0.06 eV per atom and volumes by 1.6% on average. Its competing phases and elements may have used any of our builds. Put on one zero, their energies agreed within 0.13 meV per atom in nine of ten, but about one magnetic run in fifty ended in another state."}, "notes": ["A learned potential took the relaxation's first steps, and DFT finished it. No distortion of lower symmetry was looked for, except any that an order of spins or orbitals brings, so the crystal may be unstable against one.", "The hull is built from a list of measured and predicted phases of these elements, in the same method. Most of those were relaxed by a learned potential and then loosely by DFT, which in a few left the potential's cell as it was.", "In our tests the cohesive energies of 22 transition metals missed by 0.4 eV per atom on average, and a compound carries its elements' errors in proportion.", "The states at the Fermi level are averaged over about 0.1 eV.", "The formation energy is relative to hcp Sc (ferromagnetic in r²SCAN, unlike the real metal; the moments lower that metal by about 40 meV per Sc atom), ω-Zr (lower in r²SCAN than its usual form), bcc Nb and O₂ molecules.", "Our list of phases has no other structure of this formula, so none was compared."], "values": {"formation_energy_eV_per_atom": -1.186, "energy_above_hull_meV_per_atom": 109, "cohesive_energy_eV_per_atom": 6.12, "band_gap_eV": 0.0, "states_at_fermi_level_per_eV_per_atom": 0.62, "unenhanced_sommerfeld_coefficient_mJ_per_K2_per_mol_of_atoms": 1.46, "density_g_per_cm3": 6.31, "volume_Å3_per_atom": 17.7, "magnetic_order": "none", "dimensions_of_bonding": 3, "is_polar": false, "nearest_neighbours_Å": {"Sc–O": 2.13, "Zr–O": 2.28, "Zr–Nb": 3.12}, "neighbours": {"Sc": "2 O at 2.13 Å (180° apart), 8 Zr at 3.12 Å and 4 Nb at 3.22 Å", "Zr": "2 O at 2.28 Å (180° apart), 4 Sc at 3.12 Å, 4 Nb at 3.12 Å and 4 Zr at 3.22 Å", "Nb": "8 Zr at 3.12 Å and 4 Sc at 3.22 Å [cuboctahedron]", "O": "2 Sc at 2.13 Å and 4 Zr at 2.28 Å [OSc₂Zr₄ octahedron]"}, "lowest_mixture_of_other_formulas": [{"formula": "ScZr8", "space_group": "P6/mmm", "share_of_atoms": 0.45, "formation_energy_eV_per_atom": -0.02, "structure_is_by_analogy": true}, {"formula": "Sc2O3", "space_group": "Ia-3", "share_of_atoms": 0.333, "formation_energy_eV_per_atom": -3.857, "structure_is_from": "the Materials Project"}, {"formula": "Nb", "share_of_atoms": 0.2}, {"formula": "Sc", "share_of_atoms": 0.017}], "energy_above_that_mixture_meV_per_atom": 109}, "structure": {"cell": {"a": 4.559, "c": 4.257}, "sites": [["Sc", "1a", 0, 0, 0], ["Zr", "2e", 0, 0.5, 0.5], ["Nb", "1c", 0.5, 0.5, 0], ["O", "1b", 0, 0, 0.5]], "relaxed_in": "r²SCAN", "before_relaxation": {"source": "a calculated one from the Alexandria database", "space_group": "P4/mmm", "cell": {"a": 4.58, "c": 4.267}, "sites": [["Sc", "1a", 0, 0, 0], ["Zr", "2e", 0, 0.5, 0.5], ["Nb", "1c", 0.5, 0.5, 0], ["O", "1b", 0, 0, 0.5]]}}, "notes_on_the_results": {"notes": ["No lower state came from starting with parallel or opposed spins."]}, "run_times": {"relaxation_and_ground_state": ["The learned potential PET-MAD, first guess at the structure, which DFT may not use (5 atoms): 13 s on 4 vCPUs (AMD EPYC).", "r²SCAN single point, 13 runs: from 6 s (5 atoms, 360 k-points, light settings) to 24 s (10 atoms, 192 k-points, spin-polarised, light settings) on 4 vCPUs, summing to 2.8 min.", "r²SCAN relaxation (5 atoms, 384 k-points, 5 steps): 14 s on 4 vCPUs (AMD EPYC).", "r²SCAN single point with band energies (5 atoms, 490 k-points, bands at 229 k-points): 12 s on 4 vCPUs (AMD EPYC).", "Together these used 14 vCPU-minutes."]}}